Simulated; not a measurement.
{"formula": "K2ZnSbH", "space_group": "P2_1/m", "property": "refractive index and optical absorption", "method": {"name": "r²SCAN+rVV10 by independent particles, moved to HSE06's gap, without excitons, local fields, phonons or spin–orbit coupling", "program": "dft", "known_error": "In our tests on 54 crystals with direct gaps over 1.2 eV, it missed the refractive index measured below the gap by 3% on average, while Abbe numbers were about a quarter too high, and absorption near the edge was often only half the measured."}, "notes": ["If p, d or f levels of Sb form a band edge, spin–orbit coupling mixes them, which can brighten a weak or forbidden transition, though not one that parity forbids, and can shrink the spread between polarisations.", "The onsets share the error of HSE06's gap. In our tests on 150 semiconductors to which it gave 1 to 4 eV, HSE06 missed the measured gap by 0.3 eV on average, and was up to about 1 eV too narrow in ionic ones.", "Coordinates of k are in the reciprocal axes of the conventional cell.", "The remaining notes are on the crystal's structure and ground state.", "The gap in r²SCAN+rVV10 is typically 20 to 30% too narrow, by our tests."], "caution": "Some of these results are doubtful; see the notes after them.", "structure": {"cell": {"a": 7.016, "b": 4.444, "c": 9.573, "beta": 108.65}, "sites": [["K", "2e", 0.1956, 0.25, 0.4032], ["K", "2e", 0.2169, 0.25, 0.959], ["Zn", "2e", 0.5533, 0.25, 0.7632], ["Sb", "2e", 0.6498, 0.25, 0.2867], ["H", "2e", 0.8043, 0.25, 0.8323]], "relaxed_in": "r²SCAN+rVV10", "starting_structure": "a calculated one from the Alexandria database"}, "values": {"refractive_index_at_long_wavelengths": 2.44, "electronic_permittivity": 5.93, "refractive_index_at_589_nm": 2.97, "refractive_index_at_589_nm_by_polarisation": {"nearly perpendicular to the bc plane": 2.54, "at 5° from c": 2.69, "along b": 3.56}, "birefringence_at_long_wavelengths": 0.521, "birefringence_at_589_nm": 1.022, "abbe_number": null, "onset_of_direct_absorption_at_1_per_μm_eV": 2.42, "onset_above_band_gap_eV": 0.05, "onset_of_direct_absorption_at_10_per_μm_eV": 2.47, "direct_absorption_at_589_nm_per_μm": 0, "efficiency_of_an_ideal_solar_cell_0.5_μm_thick_by_direct_absorption_percent": 13.8}, "ground_state": {"method": "r²SCAN+rVV10", "program": "dft", "energy_above_hull_meV_per_atom": 21, "magnetic_order": "none"}, "notes_on_the_results": {"notes": ["Every transition is moved up by 0.36 eV, which makes the least direct gap 2.41 eV, as in HSE06. The band gap in HSE06 is 2.37 eV, and without phonons nothing is absorbed between the two.", "The transition across r²SCAN+rVV10's least direct gap, at a point near k = (0.2, 0, 0.26), is weak: its Kane energy 2|p|²/m is 0.48 eV, as a mean over polarisations. That is summed over the 2 transitions within about 0.03 eV of the lowest. The first transition at that point whose mean Kane energy is 1 eV or more lies 0.47 eV higher. But absorption is strong just above that gap, so the transition across the least direct gap doesn't describe the edge.", "Some polarisation reaches 1 per μm at 2.41 eV, and at 2.61 eV all of them do, a spread of 0.20 eV. The first polarisation lies along b and the last perpendicular to the bc plane, 90° apart.", "Up to 9 eV, the mean ε₂, smoothed by 0.1 eV, has peaks of 9.2 at 2.9 eV and 8.6 at 3.5 eV.", "The mean index rises by 1.0302 from 656 to 486 nm, for an Abbe number of 1.9, which doesn't count, since the crystal absorbs at or near those wavelengths.", "Sunlight (AM1.5G) offers 7.9 mA/cm² above the band gap of 2.37 eV, of which a film 500 nm thick on a mirror, with no reflection at its front, absorbs 7.3. With only the radiative loss of a perfect absorber with that gap, a film's efficiency would be 13.8%.", "Spin–orbit coupling, which is left out, narrows the least direct gap by 0.05 eV, and may move the onsets by as much."]}, "run_times": {"this_property": ["HSE06 single point with band energies (10 atoms, 36 k-points, bands at 12 k-points): 19 s on 16 vCPUs (AMD EPYC).", "r²SCAN+rVV10 single point with independent-particle optics (10 atoms, 60 k-points, 97 bands, k·p interpolation between the k-points): 63 s on 4 vCPUs (AMD EPYC).", "r²SCAN+rVV10 single point with independent-particle optics (10 atoms, 60 k-points, 1 k-point for the optics, 19 empty bands): 35 s on 4 vCPUs (AMD EPYC).", "Together these used 12 vCPU-minutes."]}}